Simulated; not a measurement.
{"formula": "YCu2", "space_group": "Imma", "property": "the formation energy and the cohesive energy", "method": {"name": "the RPA on formation and cohesion, starting from the crystal as relaxed in r²SCAN", "program": "VASP 6.6.1", "as_run": ["VASP calculated the energy by the RPA, with exact exchange, on r²SCAN's orbitals, for the structure that r²SCAN relaxed, and moved no atom."], "by_quantity": ["formation energy, cohesive energy: RPA"], "in_general": "Exact exchange plus correlation in the random-phase approximation (RPA), on r²SCAN's orbitals, for the relaxed crystal, its elements and most free atoms, without vibrations. It takes metals and magnets. In our tests it missed 41 measured formation enthalpies by 0.05 eV per atom on average, and r²SCAN by 0.07. Twelve light insulators' cohesive energies were 0.1 to 0.4 eV per atom below the measurements in Goldzak et al. (2022). VASP gives the exchange and correlation energies. In a second check, our DFT code repeats them for the crystal and most elements, but no free atom. Our own scripts combine and extrapolate runs with several cutoffs, k-meshes, boxes and frozen cores.", "caveats": ["The error is judged from the changes with the k-mesh and from tests against a second program. The cohesive energy's error also has an allowance for the free atoms, which is largest, and partly a guess, for an open d shell. Both errors leave out the RPA's own error.", "The RPA's orbitals, r²SCAN's and not PBEsol's, were chosen here partly because they matched measured energies and volumes slightly better, in tests that may have included this crystal."]}, "notes": ["VASP calculated the energy by the RPA, with exact exchange, on r²SCAN's orbitals, for the structure that r²SCAN relaxed, and moved no atom.", "The error is judged from the changes with the k-mesh and from tests against a second program. The cohesive energy's error also has an allowance for the free atoms, which is largest, and partly a guess, for an open d shell. Both errors leave out the RPA's own error. Between two forms of one formula the elements cancel, which usually leaves an error of 0.01 to 0.025 eV per atom. The calculations went as far as 64 k-points for YCu₂."], "values": {"formation_energy_by_the_RPA_in_eV_per_atom": -0.23, "cohesive_energy_by_the_RPA_in_eV_per_atom": 3.82}, "structure": {"cell": {"a": 4.259, "b": 6.858, "c": 7.253}, "sites": [["Y", "4e", 0, 0.25, 0.0427], ["Cu", "8h", 0, 0.052, 0.6651]], "relaxed_in": "r²SCAN", "starting_structure": "a measured one from the Crystallography Open Database"}, "notes_on_the_results": {"notes": ["Formation energy by the RPA: −0.23 ± 0.03 eV per atom, from hcp Y (space group P6_3/mmc) and fcc Cu (space group Fm-3m), whose energies were found beforehand. Solid Y and Cu are as r²SCAN+rVV10 relaxed them.", "r²SCAN itself gives a formation energy of −0.246 eV per atom. From the RPA's forms of the elements, without the false moments that it gives metallic Y, it would give about −0.26.", "Cohesive energy by the RPA: 3.82 ± 0.12 eV per atom, from free atoms, without zero-point motion. For comparison, it gives 4.3 ± 0.3 for hcp Y and 3.26 for fcc Cu, in eV per atom.", "r²SCAN itself gives a cohesive energy of 4.22 eV per atom. On the same structure as the RPA, exact exchange alone gives 0.5 eV per atom."], "on_the_method": {"uncertainty_of_the_calculation": {"formation energy": "0.03 eV per atom", "cohesive energy": "0.12 eV per atom"}}}, "run_times": {"this_calculation": ["Choice of k-meshes: 1 s on 4 vCPUs (Intel Xeon).", "VASP, r²SCAN ground state (6 atoms, 18×18×18 k-mesh): 30 min on 16 vCPUs (AMD EPYC).", "VASP, RPA@r²SCAN total energy with its ground state (6 atoms, 16 k-points, 540 eV cutoff, all bands, 360 eV response cutoff): 60 min on 32 vCPUs (AMD EPYC).", "VASP, RPA@r²SCAN total energy at reduced cutoffs with its ground state (6 atoms, 16 k-points, 400 eV cutoff, bands to 206 eV, 140 eV response cutoff): 6.6 min on 16 vCPUs (AMD EPYC).", "VASP, RPA@r²SCAN total energy at reduced cutoffs with its ground state, 2 runs (6 atoms, 400 eV cutoff, bands to 206 eV, 140 eV response cutoff): 12 min (32 k-points) and 20 min (4×4×4 k-mesh) on 32 vCPUs.", "Together these used 59 vCPU-hours."]}}